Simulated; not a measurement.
{"material": "amorphous SiO₂/largely crystalline HfO₂ with an oxide layer of Y, at 3.6×10¹⁴ cations/cm²", "family": "thinner and thicker dipole layers between amorphous silica and largely crystalline hafnia", "design": {"dopant": "Y", "codopant": null, "share": 50, "cations": 4}, "added_cations_1e14_per_cm2": {"Y": 3.63}, "method": "Learned potentials made this structure. NEP89 quenched the two films, and PET-MAD relaxed them, and then, with every mass set to 25 u, melted the middle of the stack at 5000 K, held it at 3200 K for 4.5 ps, cooled it to 1400 K in 9 ps and then to 100 K, and relaxed it. r²SCAN at 500 eV (PAW, Γ point, dipole correction) then relaxed it for up to 12 steps, towards 0.12 eV/Å. Atoms tagged 0 stayed where the potentials put them, and those tagged 2 moved as one body. The undoped stacks' and crystalline oxides' values were calculated beforehand in the DFT code, with the same PAW files. A threshold shift is the vacuum step of a blank, which is the same stack with a layer of HfO₂, less this stack's. The blank's layer has as many cations as this one. What HSE06 adds to the blank is taken from a blank with eight. No cell was tested for whether bonds still join the silica to the hafnia.", "check_against_measurements": "At this dose the method failed its check. With La, Al and Y, mean shifts from the blank were 0.165 V off, where predicting no shift gives 0.166, though the three came out in the measured order. From the stack with no layer, which wasn't the check's zero, they were 0.05 V off. The measured values were interpolated or scaled from other doses, and the other elements and quantities are unchecked at this one. Measured with Y alone, in other stacks: −0.14 V for 0.1 nm of its oxide, and −0.22 V for 0.7 nm (Zheng et al., IEEE Transactions on Electron Devices, 2022).", "limits": "There is no silicon channel, gate metal or fixed charge, and the layer was put at the interface by hand. The potentials have no explicit long-range electrostatics. PET-MAD's energies favour large dipoles more than r²SCAN's do, so it probably exaggerates differences between layers. The slab's free faces can set its gap. The melt's height is fixed by an assumed volume for each oxide, which the added thickness mostly repeats.", "note": "This is one small glass. Its step scatters from glass to glass by 0.6 to 1.2 V, depending on the layer, so only the mean of many is a prediction. A state's shares are as the DFT code divides it among the atoms, and another division would give other shares.", "zero_of_the_shifts": "The blank only adds HfO₂ to HfO₂, which should shift nothing, yet its vacuum step lies 0.21 ± 0.05 V from that of the stack with no layer, for an unknown cause. So the zero of these shifts is unsure by about that much, and those from the blank were mostly more negative than the measured ones. This layer's mean shift is negative from the blank and positive from the stack with no layer, so the calculation doesn't show which way it moves a threshold.", "threshold_shift_of_all_cells_V": {"mean": -0.165, "standard_error": 0.071, "cells": 128, "mean_from_the_stack_with_no_layer": 0.048}, "r2SCAN": {"vacuum_step_hafnia_less_silica_eV": -2.302, "slab_gap_eV": 3.536, "highest_filled_state_shares": {"Si": 0.03, "O": 0.96, "Hf": 0.01, "Y": 0.0}, "lowest_empty_state_shares": {"Si": 0.0, "O": 0.4, "Hf": 0.6, "Y": 0.0}, "threshold_shift_V": 0.716, "largest_force_left_eV_per_angstrom": 0.105, "dopants": {"Y": {"effective_coordination_number": 5.33, "oxygen_bond_angstrom": 2.253, "share_of_its_oxygens_on_Si": 0.14, "share_of_its_oxygens_on_Hf": 0.9}}, "Si_O_Si_bridges": 44, "oxygens_on_one_Si": 8, "O_O_bonds": 0}, "structure_from_the_learned_potentials": {"cell_angstrom": [10.5, 10.5, 28.0], "elements": "Si Si Si Si O Si O O O O O O O O Si O Si O O O O Si Si O Si O Si Si O Si O Si O O Si O O Si Si O Si O O O Si O Si O O O O O O O O Si O O O Si O O O O O O Si O O O Si O O O O Hf Hf Hf O O Hf O Hf O Hf O O Hf O O Hf Hf O O Hf Hf O O Hf Hf O O O O Hf O O Hf O Hf O O Hf O O O O O O O Hf O O O O Hf Hf O O O O O Hf Hf O O O O O O O O Hf Hf Y O Y O O O Y O Y O", "tags": "1011010101001010100110011001000000101001000111001101111100101101010111101222222221111221111221211111112211122121212122121112112122111222121222221111111111", "positions_angstrom": [[6.766, 6.694, 12.608], [0.029, 0.477, 6.367], [4.439, 1.088, 11.189], [1.508, 0.973, 10.055], [0.359, 4.674, 5.728], [10.046, 3.34, 10.849], [9.82, 3.483, 7.75], [7.118, 9.694, 12.092], [0.684, 6.24, 7.938], [4.687, 3.047, 15.887], [0.181, 1.954, 5.716], [3.672, 9.9, 8.019], [10.4, 7.153, 10.389], [10.15, 7.222, 5.739], [4.532, 3.843, 9.682], [7.643, 7.976, 5.817], [10.366, 5.939, 9.32], [6.54, 6.491, 7.615], [8.519, 3.264, 5.447], [5.006, 10.425, 10.183], [10.428, 6.298, 12.944], [5.299, 6.483, 8.627], [2.772, 0.63, 7.418], [4.22, 3.904, 12.832], [8.639, 10.036, 11.767], [7.267, 3.893, 7.669], [9.726, 9.904, 8.888], [3.082, 4.707, 12.046], [4.418, 3.445, 8.118], [9.18, 8.419, 6.244], [9.658, 9.838, 5.568], [4.358, 3.107, 6.548], [4.987, 6.878, 5.536], [2.139, 1.494, 8.646], [0.241, 4.726, 13.269], [1.559, 10.446, 6.576], [5.509, 7.026, 11.576], [0.732, 6.16, 6.308], [6.57, 6.749, 6.027], [5.375, 8.059, 9.016], [3.713, 6.039, 6.199], [9.44, 8.628, 7.863], [3.912, 6.239, 7.803], [4.965, 2.509, 10.509], [4.319, 9.22, 9.373], [3.112, 6.355, 12.323], [8.556, 4.02, 8.624], [9.779, 0.637, 7.812], [4.978, 0.822, 12.686], [8.129, 6.755, 11.715], [2.232, 6.563, 5.806], [0.446, 2.028, 10.667], [5.466, 5.208, 9.641], [9.662, 8.821, 12.262], [8.624, 3.209, 10.035], [9.652, 7.263, 11.847], [7.074, 5.351, 5.376], [8.817, 5.601, 8.947], [9.736, 3.698, 12.442], [9.993, 3.36, 6.139], [0.339, 4.614, 10.175], [2.781, 0.924, 11.078], [3.708, 4.437, 5.851], [0.713, 10.079, 9.661], [3.584, 1.677, 6.459], [1.68, 4.298, 12.692], [7.146, 3.866, 6.045], [3.191, 4.383, 10.458], [3.372, 8.33, 10.416], [8.695, 10.072, 10.105], [4.01, 7.616, 11.733], [5.812, 2.971, 5.814], [0.694, 5.755, 18.788], [0.633, 6.777, 22.571], [7.637, 6.776, 22.564], [4.136, 0.158, 21.093], [5.886, 2.822, 22.194], [7.636, 0.16, 21.095], [5.886, 4.293, 20.801], [9.388, 6.821, 20.608], [9.385, 2.822, 22.2], [2.27, 0.643, 16.965], [5.838, 6.788, 18.506], [4.278, 2.972, 18.52], [0.708, 9.752, 17.259], [5.887, 6.82, 20.608], [9.386, 4.293, 20.81], [5.465, 4.096, 14.325], [2.347, 5.941, 16.7], [5.938, 5.281, 17.146], [5.858, 9.637, 13.605], [7.636, 5.407, 21.091], [7.632, 3.97, 22.621], [9.283, 0.851, 16.662], [0.636, 5.409, 21.096], [7.691, 9.886, 16.804], [3.994, 5.633, 18.912], [7.431, 2.911, 18.387], [3.935, 4.459, 17.007], [2.513, 1.853, 18.511], [9.741, 3.427, 17.546], [9.056, 0.86, 12.608], [2.382, 1.573, 20.611], [2.385, 9.546, 20.81], [9.227, 1.761, 18.492], [2.032, 3.46, 17.41], [5.94, 0.468, 17.052], [0.634, 0.16, 21.097], [5.888, 1.57, 20.611], [7.816, 4.439, 17.068], [2.382, 6.824, 20.613], [7.368, 10.457, 14.888], [4.136, 5.408, 21.092], [0.84, 8.463, 18.746], [4.138, 6.774, 22.566], [3.983, 8.631, 12.988], [9.385, 9.544, 20.805], [4.137, 3.967, 22.619], [9.258, 5.819, 16.747], [5.887, 9.542, 20.804], [5.824, 1.716, 18.545], [7.103, 8.181, 17.804], [0.563, 0.763, 18.87], [0.635, 1.527, 22.571], [0.24, 4.39, 14.852], [0.563, 4.788, 16.83], [2.386, 2.822, 22.197], [4.837, 8.917, 15.35], [7.634, 9.218, 22.621], [0.633, 9.22, 22.622], [4.085, 0.484, 19.011], [7.748, 0.344, 18.889], [2.368, 7.094, 18.424], [2.384, 8.072, 22.198], [4.136, 9.217, 22.62], [0.636, 3.97, 22.624], [4.364, 5.531, 15.137], [7.636, 1.527, 22.57], [4.197, 8.058, 18.317], [4.135, 1.525, 22.566], [2.386, 4.294, 20.808], [9.385, 1.573, 20.614], [5.886, 8.07, 22.194], [9.385, 8.071, 22.194], [8.654, 1.719, 14.479], [6.695, 5.221, 13.252], [3.404, 7.42, 14.796], [6.635, 7.762, 13.794], [7.642, 5.717, 18.982], [7.456, 3.436, 15.335], [4.048, 9.822, 17.045], [2.147, 8.536, 16.486], [9.293, 7.238, 18.407], [9.492, 8.825, 16.825]]}, "structure_after_r2SCAN": {"cell_angstrom": [10.5, 10.5, 28.0], "elements": "Si Si Si Si O Si O O O O O O O O Si O Si O O O O Si Si O Si O Si Si O Si O Si O O Si O O Si Si O Si O O O Si O Si O O O O O O O O Si O O O Si O O O O O O Si O O O Si O O O O Hf Hf Hf O O Hf O Hf O Hf O O Hf O O Hf Hf O O Hf Hf O O Hf Hf O O O O Hf O O Hf O Hf O O Hf O O O O O O O Hf O O O O Hf Hf O O O O O Hf Hf O O O O O O O O Hf Hf Y O Y O O O Y O Y O", "tags": "1011010101001010100110011001000000101001000111001101111100101101010111101222222221111221111221211111112211122121212122121112112122111222121222221111111111", "positions_angstrom": [[6.639, 6.891, 12.547], [0.029, 0.477, 6.367], [4.34, 1.13, 11.147], [1.464, 0.996, 10.038], [0.359, 4.674, 5.728], [10.014, 3.377, 10.814], [9.82, 3.483, 7.75], [7.05, 9.812, 12.022], [0.684, 6.24, 7.938], [4.65, 3.554, 16.174], [0.181, 1.954, 5.716], [3.672, 9.9, 8.019], [10.309, 7.251, 10.323], [10.15, 7.222, 5.739], [4.477, 3.866, 9.669], [7.643, 7.976, 5.817], [10.345, 5.987, 9.306], [6.54, 6.491, 7.615], [8.519, 3.264, 5.447], [4.925, 10.417, 10.217], [10.359, 6.438, 12.835], [5.299, 6.483, 8.627], [2.772, 0.63, 7.418], [4.071, 3.926, 12.836], [8.572, 10.163, 11.71], [7.267, 3.893, 7.669], [9.726, 9.904, 8.888], [2.97, 4.751, 11.999], [4.418, 3.445, 8.118], [9.18, 8.419, 6.244], [9.658, 9.838, 5.568], [4.358, 3.107, 6.548], [4.987, 6.878, 5.536], [2.139, 1.494, 8.646], [0.114, 4.87, 13.171], [1.559, 10.446, 6.576], [5.424, 7.219, 11.489], [0.732, 6.16, 6.308], [6.57, 6.749, 6.027], [5.371, 8.07, 8.999], [3.713, 6.039, 6.199], [9.44, 8.628, 7.863], [3.912, 6.239, 7.803], [4.903, 2.528, 10.488], [4.3, 9.217, 9.344], [3.02, 6.401, 12.171], [8.556, 4.02, 8.624], [9.779, 0.637, 7.812], [4.835, 0.94, 12.66], [8.032, 6.891, 11.701], [2.232, 6.563, 5.806], [0.431, 2.085, 10.644], [5.418, 5.226, 9.675], [9.599, 8.95, 12.219], [8.592, 3.215, 10.031], [9.556, 7.403, 11.767], [7.074, 5.351, 5.376], [8.817, 5.601, 8.947], [9.627, 3.774, 12.397], [9.993, 3.36, 6.139], [0.305, 4.684, 10.21], [2.7, 0.945, 11.089], [3.708, 4.437, 5.851], [0.687, 10.092, 9.686], [3.584, 1.677, 6.459], [1.565, 4.382, 12.692], [7.146, 3.866, 6.045], [3.105, 4.368, 10.426], [3.262, 8.338, 10.282], [8.654, 10.127, 10.057], [3.888, 7.682, 11.623], [5.812, 2.971, 5.814], [0.303, 6.522, 18.451], [0.207, 7.581, 22.188], [7.21, 7.58, 22.181], [3.71, 0.962, 20.71], [5.459, 3.626, 21.811], [7.21, 0.964, 20.712], [5.459, 5.097, 20.418], [8.962, 7.625, 20.225], [8.959, 3.626, 21.818], [1.863, 1.335, 16.551], [5.455, 7.575, 18.119], [3.735, 3.747, 18.468], [0.308, 10.479, 16.884], [5.461, 7.624, 20.225], [8.96, 5.097, 20.427], [5.215, 4.44, 14.328], [1.965, 6.626, 16.404], [5.573, 6.063, 16.768], [5.742, 9.81, 13.494], [7.21, 6.212, 20.708], [7.206, 4.774, 22.238], [8.971, 1.568, 16.322], [0.21, 6.214, 20.714], [7.333, 10.608, 16.566], [3.604, 6.408, 18.547], [7.027, 3.641, 18.101], [3.526, 5.128, 16.903], [2.073, 2.514, 18.152], [9.37, 4.231, 17.435], [8.981, 1.021, 12.492], [1.956, 2.377, 20.228], [1.958, 10.35, 20.427], [8.808, 2.494, 18.151], [1.672, 4.132, 17.048], [5.542, 1.098, 16.688], [0.208, 0.964, 20.714], [5.461, 2.374, 20.228], [7.449, 5.164, 16.798], [1.956, 7.628, 20.23], [7.074, 10.969, 14.619], [3.71, 6.212, 20.709], [0.42, 9.232, 18.406], [3.711, 7.579, 22.184], [3.828, 8.762, 12.819], [8.958, 10.348, 20.422], [3.71, 4.772, 22.236], [8.91, 6.506, 16.359], [5.46, 10.346, 20.421], [5.323, 2.557, 18.019], [6.784, 8.923, 17.55], [0.163, 1.478, 18.513], [0.209, 2.331, 22.189], [-0.092, 4.621, 14.74], [0.182, 5.467, 16.564], [1.959, 3.626, 21.814], [4.583, 9.225, 15.218], [7.208, 10.022, 22.238], [0.206, 10.024, 22.239], [3.662, 1.223, 18.576], [7.348, 1.09, 18.517], [1.95, 7.898, 18.069], [1.958, 8.876, 21.815], [3.71, 10.021, 22.238], [0.21, 4.774, 22.241], [3.871, 5.786, 14.905], [7.21, 2.331, 22.188], [3.79, 8.83, 18.018], [3.709, 2.33, 22.183], [1.96, 5.098, 20.425], [8.959, 2.377, 20.231], [5.46, 8.874, 21.811], [8.958, 8.875, 21.811], [8.416, 2.234, 14.128], [6.424, 5.413, 13.143], [3.071, 7.82, 14.636], [6.503, 7.926, 13.762], [7.247, 6.467, 18.608], [7.179, 3.926, 15.198], [3.664, 10.51, 16.624], [1.764, 9.187, 16.191], [8.917, 7.963, 18.023], [9.12, 9.526, 16.456]]}, "run_times": ["melt and quench of 2 cells with the learned potential PET-MAD, 64 runs (154 atoms): 2,004 to 4,438 s each on 4 vCPUs (AMD EPYC, Intel Xeon).", "r²SCAN relaxation, 128 runs (154 atoms): 98 to 738 s each on 16 vCPUs (AMD EPYC, Intel Xeon).", "HSE06 single point, 4 runs (154 atoms): 364 to 607 s each on 16 vCPUs (AMD EPYC)."]}